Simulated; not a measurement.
{"formula": "Y2CBi", "space_group": "P6_3/mmc", "property": "optical response and colour of a metal", "method": {"name": "r²SCAN", "program": "dft", "known_error": "In our tests on 21 metals, its reflectance near 633 nm missed the measured one by 4 percentage points in the median, but by 19 to 28 in copper, TiN and AuAl₂, and in an earlier test by 38 in VN."}, "notes": ["The spectrum is that of independent particles, without local fields or spin–orbit coupling. The free electrons' damping isn't calculated, but taken as 0.1 eV. The transitions between bands are smeared by 0.1 eV, and their lifetimes, which would smooth peaks and dips, are left out.", "The lowest plasmon is taken as the first energy at which ε₁ rises through zero with an ε₂ under 2, or under 5 if that zero is sharp. The strongest peak of energy loss can lie far higher. Over 8 eV ε₁ often grazes zero, so the plasmon can be many eV wide, and another zero could have counted. Its energy hasn't been tested against measurement."], "values": {"unscreened_plasma_energy_of_free_electrons_eV": 4.13, "least_unscreened_plasma_energy_over_polarisations_eV": 1.09, "polarisation_of_plasmon_and_onset": "across c", "lowest_plasmon_eV": 14.13, "interband_onset_eV": null, "reflectance_percent": {"450 nm": 48, "550 nm": 52, "633 nm": 51, "650 nm": 51}, "permittivity_at_633_nm": {"ε1": 2.2, "ε2": 14}, "interband_ε2": {"0.5 eV": 24, "0.75 eV": 28, "1 eV": 25, "1.25 eV": 10, "1.5 eV": 11, "2 eV": 14, "3 eV": 7.1, "5 eV": 7.4}, "colour_CIELAB": {"L*": 77, "a*": -1, "b*": 4, "C*": 4}, "sunlight_absorbed_by_an_opaque_piece_percent": 47, "daylight_through_a_10_nm_film_percent": 31, "width_of_hyperbolic_range_eV": 0.24, "absorption_of_a_small_sphere_in_water_um2_per_um3": {"400 to 700 nm": 23, "700 to 1350 nm": 5.6}, "mean_interband_ε2_from_800_to_2500_nm": 20}, "structure": {"cell": {"a": 3.691, "c": 15.451}, "sites": [["Y", "4f", "1/3", "2/3", 0.5852], ["C", "2a", 0, 0, 0], ["Bi", "2c", "1/3", "2/3", 0.25]], "relaxed_in": "r²SCAN", "starting_structure": "a calculated one from the Open Quantum Materials Database"}, "ground_state": {"method": "r²SCAN", "program": "dft", "energy_above_hull_meV_per_atom": 58, "magnetic_order": "none"}, "notes_on_the_results": {"notes": ["A reflectance is a flat surface's at normal incidence, and the colour is that of its mirror reflection in daylight. They and ε are means over polarisations. The film is free-standing, and the sunlight is AM1.5G. The sphere is far smaller than the wavelength, and a value for a range is a mean over photon energy.", "The crystal is so anisotropic that the film is calculated from the whole tensor of ε, and not from its mean. The film's value is the daylight that passes through flat grains which are much wider than the wavelength, averaged over all their orientations, for unpolarised light that falls face on. A single crystal 10 nm thick would pass 29 to 33%, depending on its orientation. A film whose grains are far smaller than its thickness would pass 31%, by Bruggeman's effective medium. We haven't tested either model of the grains against a measured film, and grains of a size between them can give a value outside both.", "The free electrons' plasma energy is 4.13 eV (5.0 across c and 1.1 along c). The plasmon is given for light polarised across c, where the crystal conducts best. That polarisation's ε₁ first rises through zero at 3.37 eV, but with an ε₂ of 4.4 that is too damped to count as a plasmon. With such a loss a zero counts only if its width is under a fifth of its energy, and this one's width is 1.26 eV. The lowest zero that is sharp, or has little loss, is the plasmon at 14.13 eV.", "Up to 8 eV, the mean ε₂ of the transitions between bands has local peaks of 32 at 0.8 eV, 14 at 2.0 eV and 10 at 4.4 eV. For light polarised across c, the ε₂ of the transitions between bands is already over 1 at 0.3 eV, the lowest energy that is looked at, so no onset is given. A clear window, in which it stays under 1 just above the plasmon, is looked for only where the plasmon lies under 5 eV.", "At 633 nm, by axis, ε is −4.3 + 16i across c and 15 + 11i along c. Depending on the polarisation, it reflects 56% across c and 41% along c, a contrast of 15 points.", "Between 0.5 and 5 eV, a small sphere of it in water absorbs with its most prominent peak at 3.16 eV, where its cross-section for each volume is 45 μm² per μm³ and ε is −1.6 + 4.8i for the polarisation that absorbs most. By 5 eV that cross-section has risen further, to 63. The sphere's plasmon needs ε₁ near −3.5 and a small ε₂.", "From 1.02 eV to 1.26 eV the crystal is hyperbolic: ε₁ is negative for one polarisation and positive for another, and in both larger in size than ε₂. The loss matters least at 1.12 eV, where ε is −26 + 19i across c and 13 + 4.6i along c. Its lower end is set by the negative ε₁, and just beyond it ε is −34 + 35i across c. Its upper end is set by the negative ε₁, and just beyond it ε is −14 + 14i across c."]}, "run_times": {"this_property": ["r²SCAN single point with independent-particle optics (8 atoms, 432 k-points, 114 bands, k·p interpolation between the k-points): 79 s on 4 vCPUs (Intel Xeon)."]}}